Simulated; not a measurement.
{"title": "First ligand exchange, on AlN(10-10), with one OH on each top Al and one H on each top N: ZnEt₂ binds at O–H and loses Et as C₂H₆", "sort": "first ligand exchange", "process": "Steps of this sort occur in a precursor's half-cycle of atomic layer deposition. These molecules and this surface are one of many combinations that were calculated for comparison, and need not be a working process.", "equation": "O–H* + ZnEt₂ → O–ZnEt* + C₂H₆", "notation": "A star marks what is bound to the surface. Et is ethyl.", "surface": "AlN(10-10), with one OH on each top Al and one H on each top N", "molecules": ["ZnEt₂, diethylzinc (DEZ)", "C₂H₆, ethane"], "series": [{"series": "on several surfaces: ZnEt₂ binds at X–H and loses Et as C₂H₆", "what_changes": "the surface", "here": "AlN(10-10), with one OH on each top Al and one H on each top N"}], "method": {"slab": "The slab was cut from the bulk crystal, with 4 bilayers and the same ending on its back. That and the lowest 2 bilayers are held. The best arrangements from annealing with the learned potential PET-MAD-S were at most 0.01 eV lower in DFT. The cell has r²SCAN+rVV10's own lattice constants. For this record DFT relaxed all but the 66 held atoms of the slab's 132 (Al₄₈N₄₈H₂₄O₁₂), in a periodic cell of 10.56 by 9.95 Å at 118° (0.93 nm²) that is 30 Å high. Any DFT that went into making the slab beforehand, as for its lattice constants, was done in our DFT code, another plane-wave PAW code.", "dft": "Plane-wave PAW DFT in VASP 6.6.1, with a cutoff of 500 eV, the Γ point alone, Gaussian smearing of 0.01 eV and a dipole correction. Each gas is one molecule in a box, at the same cutoff. The PAW datasets are VASP's Al, C_GW_new, H_GW, N_GW_new, O_GW_new and Zn_GW, whose projectors are applied in real space on slabs. Structures were converged on r²SCAN+rVV10's own forces, to 0.03 eV/Å unless a doubt says otherwise, by our optimiser, in which a learned potential only chooses the next point. Each energy is then a single point from a fresh start, with its total moment held at a whole number. Where a closed shell on a slab had orbitals that polarise easily, or a narrow gap, a start with opposed moments was tried too, and a triplet if that won, if the gap was narrow or, in r²SCAN+rVV10, if one atom had filled and empty levels close together. A molecule with a small gap was tried at other total moments. Other methods began from r²SCAN+rVV10's moments, and on a slab kept an open shell's total. The lowest state is given, and that search can miss a lower one. The values in HSE06-D3(BJ), rev-vdW-DF2 and RPBE are such single points on r²SCAN+rVV10's structures, and not those methods' own minima or saddles. RPBE has no dispersion term, so can put a state that dispersion binds, as it does a large adsorbed molecule, far too high. Short launches in RPBE start each run, seed its spins, and print the charges of r²SCAN+rVV10's orbitals, which they then hold still. Their energies and forces, of which VASP can warn, aren't used.", "search": "Paths were searched with the potential PET-MAD (PET-MAD-S 1.6, learned from r²SCAN without spin), with D3(BJ) added. From 8 choices of reacting atoms it relaxed 224 poses with the bonds half made, tried to climb from 32 of them to saddles, and drove the bonds from 20 other starts, and found 50 paths, repeats included. The choices were of these sorts: at an OH bonded to one Al, with that group's own hydrogen; at an OH bonded to one Al, with the proton of a neighbour, an OH bonded to one Al; at an OH bonded to one Al, with that group's own hydrogen, from a start that also touches an OH bonded to one Al. A second learned potential made 191 further searches for saddles and relaxed 200 poses of the adsorbed gas. The path that is given began as the second potential's proposal. 7 of the lowest paths were then tried in DFT. The record gives one that runs downhill from the gas if there is one, and otherwise the lowest, preferring those without side reactions. Each saddle has a negative curvature in DFT, and was followed down on both sides. A lower path, or another reaction altogether, may exist. Any barrier between the gas and the path's start wasn't searched for in DFT.", "zero_point_terms": "They are harmonic, from the vibrations of 17 atoms at and around the reacting bonds, with all the others held. Each is for r²SCAN+rVV10's own states, and needn't suit a method whose value is between others. None is given for a value whose free molecule isn't wholly among those atoms. DFT's are from central differences of 0.03 Å, which soften the turning of an X–H, so that a free H₂'s or HF's reads up to about 200i cm⁻¹. "}, "known_errors": ["This sort of step missed our check against measurements. Against 4 measured apparent activation energies, of silanes with silica's OH and of water with Al–CH₃, with zero-point terms added, r²SCAN+rVV10 was off by 0.27 eV on average (31% of their mean size), and too low in 2. On the same structures the error was 0.26 eV (30%) in HSE06-D3(BJ), 0.28 eV (33%) in rev-vdW-DF2, 0.48 eV (56%) in RPBE. Of 5 differences over 0.3 eV between those cases, r²SCAN+rVV10 had the right sign in 3, and was off by 0.45 eV (55%) on average. One reference was measured in supercritical CO₂, and one is our slope through two measured rates. No barrier of a metal precursor, or on a nitride, was checked. As a rough test of energies, one molecule's ligand exchanges in r²SCAN+rVV10 released this share of a whole cycle's measured heat, which includes the film's condensation: 72% for Al₂O₃. These checks, and any counts of repeated searches, are from calculations in our DFT code, another code. On our DFT code's structures for 81 cases, VASP's barriers and energies differed from that code's by a mean 0.016 eV in r²SCAN+rVV10 (1.4% of their mean size), by 0.009 eV or less in HSE06-D3(BJ) and RPBE (under 1%), and by 0.031 eV in rev-vdW-DF2 (3%). In the 38 quickest of 64 cases that were repeated whole, r²SCAN+rVV10's values differed by a median 0.013 eV (1%). But three of those searches ended with another path or site, and had values up to fourfold, or 1.5 eV, apart.", "In 97 random steps of this kind, searched with one potential, a second search with twice the tries found a path more than 0.1 eV lower, or one with no barrier, in 16, where barriers averaged 0.9 eV. Three slower ones hadn't ended, and neither search can find a mechanism that wasn't among its routes.", "In our DFT code, a finer k-mesh moved barriers and reaction energies by under 0.01 eV on average (under 1%), and by 0.17 eV at most.", "Energies are electronic ones, extrapolated to no smearing, with no zero-point, thermal or entropy terms and no spin–orbit coupling. They hold for this slab and coverage, and the slab's size wasn't varied for this case."], "reacting_bonds": {"site_and_mechanism": "at an OH bonded to one Al, with that group's own hydrogen, from a start that also touches an OH bonded to one Al (as the search began, since a pair that it drew together doesn't meet on the path)", "bonds_to_form": ["H102–C142", "Zn133–O101"], "bonds_to_break": ["O101–H102", "Zn133–C142"], "pairs_that_the_search_drew_together": ["Zn133–O97"]}, "outcome": "One saddle was found on the path.", "values": [{"quantity": "barrier", "definition": "The energy of the saddle less that of the adsorbed complex. The path itself starts 0.19 eV above the latter, and no barrier between those two was calculated.", "eV": {"r²SCAN+rVV10": 0.73, "HSE06-D3(BJ)": 0.75, "rev-vdW-DF2": 0.69, "RPBE": 0.6}, "agreement": "The slab's 3 methods with dispersion span 0.06 eV, or 8% of r²SCAN+rVV10's value.", "zero_point_term_to_add_eV": {"r²SCAN+rVV10": -0.12}}, {"quantity": "saddle's energy from the gas", "definition": "The energy of the saddle less that of the reactants apart. It's negative where the saddle lies below the gas's level.", "eV": {"r²SCAN+rVV10": -0.26, "HSE06-D3(BJ)": -0.22, "rev-vdW-DF2": 0.0, "RPBE": 1.16}, "agreement": "The slab's 3 methods with dispersion span 0.26 eV, or 100% of r²SCAN+rVV10's value. RPBE, without dispersion, has the opposite sign to r²SCAN+rVV10."}, {"quantity": "reverse barrier", "definition": "The energy of the saddle less that of the path's end.", "eV": {"r²SCAN+rVV10": 1.53, "HSE06-D3(BJ)": 1.55, "rev-vdW-DF2": 1.55, "RPBE": 1.79}, "agreement": "The slab's 3 methods with dispersion span 0.02 eV, or 1% of r²SCAN+rVV10's value.", "zero_point_term_to_add_eV": {"r²SCAN+rVV10": -0.14}}, {"quantity": "largest rise", "definition": "Each method's own largest rise from one state to a later one, between the reactants and the products, among the states that it calculated. In r²SCAN+rVV10 it's from the adsorbed complex to the saddle.", "eV": {"r²SCAN+rVV10": 0.73, "HSE06-D3(BJ)": 0.75, "rev-vdW-DF2": 0.69, "RPBE": 1.16}, "agreement": "The slab's 3 methods with dispersion span 0.06 eV, or 8% of r²SCAN+rVV10's value.", "zero_point_term_to_add_eV": {"r²SCAN+rVV10": -0.12}}, {"quantity": "adsorption energy", "definition": "The energy of the adsorbed complex less that of the reactants apart. It's negative where the gas binds, before it reacts. Only places near the reacting sites were searched.", "eV": {"r²SCAN+rVV10": -0.98, "HSE06-D3(BJ)": -0.97, "rev-vdW-DF2": -0.69, "RPBE": 0.57}, "agreement": "The slab's 3 methods with dispersion agree on the sign, and span 0.29 eV, or 30% of r²SCAN+rVV10's value. RPBE, without dispersion, has the opposite sign to r²SCAN+rVV10."}, {"quantity": "reaction energy", "definition": "The energy of the products apart less that of the reactants apart. It's negative where the step releases energy. The surface after was relaxed from this path's end, and may not be in its lowest form.", "eV": {"r²SCAN+rVV10": -1.48, "HSE06-D3(BJ)": -1.46, "rev-vdW-DF2": -1.3, "RPBE": -0.82}, "agreement": "The slab's 3 methods with dispersion agree on the sign, and span 0.18 eV, or 12% of r²SCAN+rVV10's value. RPBE, without dispersion, has the same sign as r²SCAN+rVV10."}, {"quantity": "reaction energy before anything leaves", "definition": "The energy of the path's end less that of the reactants apart.", "eV": {"r²SCAN+rVV10": -1.79, "HSE06-D3(BJ)": -1.77, "rev-vdW-DF2": -1.55, "RPBE": -0.62}, "agreement": "The slab's 3 methods with dispersion agree on the sign, and span 0.24 eV, or 13% of r²SCAN+rVV10's value. RPBE, without dispersion, has the same sign as r²SCAN+rVV10."}, {"quantity": "desorption energy of what leaves", "definition": "The energy of the products apart less that of the path's end. It includes the surface's relaxation afterwards, and no barrier to it was searched for.", "eV": {"r²SCAN+rVV10": 0.31, "HSE06-D3(BJ)": 0.31, "rev-vdW-DF2": 0.25, "RPBE": -0.2}, "agreement": "The slab's 3 methods with dispersion agree on the sign, and span 0.06 eV, or 19% of r²SCAN+rVV10's value. RPBE, without dispersion, has the opposite sign to r²SCAN+rVV10.", "zero_point_term_to_add_eV": {"r²SCAN+rVV10": -0.01}}], "rate_constants": {"about": "log₁₀ of rates in s⁻¹ over one saddle at one site, by harmonic transition-state theory. Each takes its method's energies, and r²SCAN+rVV10's quantum vibrations of the atoms that the zero-point terms cover, with those under 50 cm⁻¹ raised to that. The spread is that of the methods with dispersion. It isn't the whole error, since tunnelling, other paths, anharmonic motion and the other atoms' entropy are left out. None is given where a barrier is too low for the theory, or from a molecule that the method binds by under 3kT. They haven't been checked against measurements, and aren't rates of growth or etching.", "tables": [{"of": "From the adsorbed complex over the saddle. The molecule can desorb instead, so this doesn't rank gases by how readily they react.", "rates": [{"celsius": 100, "log10_per_second": {"r²SCAN+rVV10": 5.0, "HSE06-D3(BJ)": 4.6, "rev-vdW-DF2": 5.6, "RPBE": null}, "spread_in_decades": 1.0}, {"celsius": 200, "log10_per_second": {"r²SCAN+rVV10": 6.8, "HSE06-D3(BJ)": 6.5, "rev-vdW-DF2": 7.2, "RPBE": null}, "spread_in_decades": 0.7}, {"celsius": 300, "log10_per_second": {"r²SCAN+rVV10": 8.0, "HSE06-D3(BJ)": 7.7, "rev-vdW-DF2": 8.3, "RPBE": null}, "spread_in_decades": 0.6}, {"celsius": 400, "log10_per_second": {"r²SCAN+rVV10": 8.8, "HSE06-D3(BJ)": 8.6, "rev-vdW-DF2": 9.1, "RPBE": null}, "spread_in_decades": 0.5}]}, {"of": "Backwards from the path's end over the saddle. The molecule can desorb instead, so this doesn't rank gases by how readily they react.", "rates": [{"celsius": 100, "log10_per_second": {"r²SCAN+rVV10": -7.3, "HSE06-D3(BJ)": -7.6, "rev-vdW-DF2": -7.6, "RPBE": null}, "spread_in_decades": 0.3}, {"celsius": 200, "log10_per_second": {"r²SCAN+rVV10": -3.3, "HSE06-D3(BJ)": -3.6, "rev-vdW-DF2": -3.6, "RPBE": null}, "spread_in_decades": 0.3}, {"celsius": 300, "log10_per_second": {"r²SCAN+rVV10": -0.8, "HSE06-D3(BJ)": -0.9, "rev-vdW-DF2": -1.0, "RPBE": null}, "spread_in_decades": 0.2}, {"celsius": 400, "log10_per_second": {"r²SCAN+rVV10": 1.1, "HSE06-D3(BJ)": 0.9, "rev-vdW-DF2": 0.9, "RPBE": null}, "spread_in_decades": 0.2}]}]}, "notes": ["A separate search over sites and conformers found no product of this equation alone that lies more than 0.05 eV below this path's.", "HSE06-D3(BJ)'s exact exchange is on VASP's coarser grid (PRECFOCK = Fast). "], "states": {"about": "All of these are r²SCAN+rVV10's, unless a key names another method. An atom's number is its place in the cell, and a bonded neighbour is any atom within about 1.3 times the sum of the covalent radii, which at a saddle can be a mere contact. Energies count from the surface before the step, with any arriving gas far away. An imaginary wavenumber is from DFT's curvature along a direction that the optimiser's model gave, so its size is roughly a lower limit. Stiff vibrations are the harmonic ones above 1300 cm⁻¹, of the atoms around the reacting bonds alone. A slab's gap and edges are those of the whole thin slab at its k-points, surface states and underside included, so they aren't the material's own. Where a molecule has no bound empty level, its LUMO is a state of its box. The dipole is the whole cell's, and is positive where its positive end is on top. Bader's charges are from VASP's smooth valence density, in basins that critic2 found, and in tests lay up to 0.23 e from those of our DFT code (about 6% of Si's, and 10% of H's). ", "in_order": [{"state": "the surface before the step", "is": "a minimum", "lengths_Å": {"O101–H102": 0.97}, "stiff_vibrations_per_cm": [3752, 3760], "bonded_neighbours_Å": {"O97": "H98 0.97, Al85 1.74", "O101": "H102 0.97, Al87 1.74", "H102": "O101 0.97"}, "bader_charges_e": {"O97": -1.47, "O101": -1.46, "H102": 0.64}, "gap_eV": {"r²SCAN+rVV10": 5.09, "HSE06-D3(BJ)": 5.86}, "band_edges_from_the_vacuum_eV": {"r²SCAN+rVV10": {"highest_filled": -6.95, "lowest_empty": -1.86}, "HSE06-D3(BJ)": {"highest_filled": -7.55, "lowest_empty": -1.69}}, "dipole_e_Å": -0.01}, {"state": "the arriving gas", "is": "a molecule of ZnC₄H₁₀", "lengths_Å": {"Zn133–C142": 1.93}, "bonded_neighbours_Å": {"Zn133": "C135 1.93, C142 1.93", "C142": "H147 1.10, H146 1.10, C141 1.53, Zn133 1.93"}, "bader_charges_e": {"Zn133": 0.74, "C142": -0.28}, "homo_lumo_gap_eV": {"r²SCAN+rVV10": 5.14, "HSE06-D3(BJ)": 5.56}}, {"state": "the adsorbed complex", "is": "a minimum off the path, the lowest that was found with the gas whole, which may lie at another site", "energy_eV": -0.98, "lengths_Å": {"Zn133–C142": 1.97, "Zn133–O97": 2.28, "Zn133–O107": 2.31}, "bonded_neighbours_Å": {"O97": "H98 0.97, Al85 1.74, Zn133 2.28", "O107": "H108 0.97, Al90 1.74", "Zn133": "C142 1.97, C135 1.99, O97 2.28", "C142": "H147 1.10, H146 1.10, C141 1.53, Zn133 1.97"}, "bader_charges_e": {"O97": -1.47, "O107": -1.47, "Zn133": 0.91, "C142": -0.24, "sum over the atoms from the gas": -0.04}, "gap_eV": {"r²SCAN+rVV10": 2.88, "HSE06-D3(BJ)": 3.57}, "dipole_e_Å": -0.28}, {"state": "the path's start", "is": "a minimum", "energy_eV": -0.79, "lengths_Å": {"H102–C142": 2.17, "Zn133–O101": 2.91, "O101–H102": 0.97, "Zn133–C142": 1.98, "Zn133–O97": 5.57}, "other_bonds_since_the_reactants": "O105–Zn133 formed"}, {"state": "the saddle", "is": "a saddle", "energy_eV": -0.26, "lengths_Å": {"H102–C142": 1.44, "Zn133–O101": 2.19, "O101–H102": 1.22, "Zn133–C142": 2.19, "Zn133–O97": 5.01}, "angles_deg": {"O101–H102–C142": 175, "Zn133–C142–H102": 55, "H102–O101–Zn133": 55, "C142–Zn133–O101": 75}, "imaginary_wavenumber_per_cm": 1137, "bonded_neighbours_Å": {"O97": "H98 0.97, Al85 1.73", "O101": "H102 1.22, Al87 1.72, Zn133 2.19", "H102": "O101 1.22, Zn133 1.80", "Zn133": "H102 1.80, C135 1.96, C142 2.19, O105 2.11, O101 2.19", "C142": "H146 1.10, H147 1.10, C141 1.53, Zn133 2.19"}, "bader_charges_e": {"O97": -1.48, "O101": -1.47, "H102": 0.43, "Zn133": 0.99, "C142": -0.25}, "gap_eV": {"r²SCAN+rVV10": 3.56, "HSE06-D3(BJ)": 4.32}, "dipole_e_Å": -0.06, "other_bonds_since_the_reactants": "O105–Zn133 formed"}, {"state": "the path's end", "is": "a minimum", "energy_eV": -1.79, "lengths_Å": {"H102–C142": 1.09, "Zn133–O101": 1.82, "O101–H102": 3.02, "Zn133–C142": 3.31, "Zn133–O97": 4.63}, "bonded_neighbours_Å": {"O97": "H98 0.97, Al85 1.74", "O101": "Al87 1.71, Zn133 1.82", "H102": "C142 1.09", "Zn133": "O101 1.82, O105 2.21, C135 1.94", "C142": "H102 1.09, H146 1.09, H147 1.10, C141 1.52"}, "bader_charges_e": {"O97": -1.48, "O101": -1.47, "H102": 0.0, "Zn133": 0.99, "C142": 0.02}, "gap_eV": {"r²SCAN+rVV10": 4.19, "HSE06-D3(BJ)": 4.94}, "dipole_e_Å": -0.01, "other_bonds_since_the_reactants": "O105–Zn133 formed"}, {"state": "the surface after the step", "is": "a minimum", "lengths_Å": {"Zn133–O101": 1.82, "Zn133–O97": 4.64}, "stiff_vibrations_per_cm": [1441, 3010, 3047, 3709], "bonded_neighbours_Å": {"O97": "H98 0.97, Al85 1.74", "O101": "Al87 1.71, Zn133 1.82", "Zn133": "O101 1.82, O105 2.20, C135 1.93"}, "bader_charges_e": {"O97": -1.48, "O101": -1.47, "Zn133": 0.98}, "gap_eV": {"r²SCAN+rVV10": 4.19, "HSE06-D3(BJ)": 4.94}, "band_edges_from_the_vacuum_eV": {"r²SCAN+rVV10": {"highest_filled": -6.15, "lowest_empty": -1.96}, "HSE06-D3(BJ)": {"highest_filled": -6.72, "lowest_empty": -1.78}}, "dipole_e_Å": -0.04, "other_bonds_since_the_reactants": "O105–Zn133 formed"}, {"state": "the leaving gas", "is": "a molecule of C₂H₆", "lengths_Å": {"H102–C142": 1.09}, "bonded_neighbours_Å": {"H102": "C142 1.09", "C142": "H147 1.09, H146 1.09, H102 1.09, C141 1.52"}, "bader_charges_e": {"H102": -0.07, "C142": 0.11}, "homo_lumo_gap_eV": {"r²SCAN+rVV10": 8.34, "HSE06-D3(BJ)": 8.76}}]}, "structures": {"about": "Positions in Å of the reacting groups and the atoms that hold them, with the vacuum along +z. The slab is periodic in its plane, so two bonded atoms may be printed a cell apart. The minima and saddles are r²SCAN+rVV10's.", "the path's start": "Al85 -2.14 7.28 17.16; Al87 0.58 8.75 17.16; O97 -1.97 6.69 18.78; H98 -1.24 7.08 19.28; O101 0.66 8.13 18.78; H102 0.78 8.75 19.51; O105 3.78 9.83 18.80; Zn133 2.74 9.05 20.59; C134 5.40 7.83 20.95; C135 3.90 7.52 20.96; H136 6.02 6.95 21.15; H137 5.74 8.24 19.99; H138 5.67 8.58 21.70; H139 3.63 7.06 21.92; H140 3.69 6.74 20.21; C141 0.03 10.27 21.40; C142 1.37 10.47 20.69; H143 0.16 9.89 22.42; H144 -0.55 11.20 21.46; H145 -0.61 9.54 20.88; H146 1.21 10.89 19.69; H147 1.93 11.27 21.21", "the saddle": "Al85 -2.13 7.29 17.16; Al87 0.60 8.74 17.18; O97 -1.91 6.74 18.79; H98 -1.16 7.14 19.27; O101 0.84 8.24 18.81; H102 0.89 9.12 19.65; O105 3.65 9.82 18.81; Zn133 2.54 8.61 20.14; C134 5.21 7.73 20.95; C135 3.77 7.24 20.80; H136 5.89 6.94 21.31; H137 5.63 8.10 20.01; H138 5.30 8.56 21.66; H139 3.41 6.85 21.76; H140 3.74 6.39 20.11; C141 -0.34 9.94 21.30; C142 1.04 10.12 20.67; H143 -0.35 9.06 21.97; H144 -0.65 10.80 21.89; H145 -1.11 9.76 20.54; H146 1.07 11.02 20.03; H147 1.77 10.34 21.46", "the path's end": "Al85 -2.12 7.29 17.16; Al87 0.61 8.74 17.21; O97 -1.90 6.74 18.79; H98 -1.15 7.14 19.26; O101 0.88 8.21 18.81; H102 0.24 10.30 20.89; O105 3.57 9.72 18.80; Zn133 2.28 8.34 19.96; C134 4.89 8.13 21.26; C135 3.42 7.77 21.42; H136 5.50 7.76 22.09; H137 5.32 7.72 20.34; H138 5.05 9.22 21.22; H139 3.02 8.18 22.35; H140 3.31 6.68 21.51; C141 0.32 12.31 21.74; C142 0.87 11.19 20.87; H143 0.29 12.01 22.80; H144 0.92 13.22 21.66; H145 -0.71 12.56 21.46; H146 0.95 11.51 19.82; H147 1.88 10.90 21.19"}, "run_times": ["search for the step's paths with the learned potential PET-MAD and D3(BJ) (147 atoms): 5,723 s on 16 vCPUs (Intel Xeon).", "first guesses at the step's saddles with the learned potential PET-MAD and D3(BJ) (147 atoms): 550 s on 16 vCPUs (AMD EPYC).", "searches for saddles and their ends with a learned potential, and not DFT, 3 runs (147 atoms): 37 to 116 s each on one shared H100.", "turning groups about their bonds, with no energies: 4 s on 4 vCPUs (AMD EPYC).", "relaxations with a learned potential, and not DFT, 2 runs (139 to 147 atoms): 31 to 50 s each on one shared H100.", "checks of the proposed structures with the learned potential PET-MAD and D3(BJ), 2 runs (147 atoms): 60 to 217 s each on 8 vCPUs (AMD EPYC).", "r²SCAN+rVV10 relaxation in VASP, with the learned potential PET-MAD choosing the steps, 10 runs (132 to 147 atoms): 277 to 866 s each on 32 vCPUs (AMD EPYC, Intel Xeon).", "r²SCAN+rVV10 single point in VASP, after a rough start in RPBE, 13 runs (132 to 147 atoms): 221 to 398 s each on 32 vCPUs (AMD EPYC, Intel Xeon).", "r²SCAN+rVV10 relaxation of a molecule in VASP, with the learned potential PET-MAD choosing the steps, 5 runs (8 to 15 atoms): 123 to 7,446 s each on 8 vCPUs (AMD EPYC, Intel Xeon).", "r²SCAN+rVV10 single point of a molecule in VASP, after a rough start in RPBE, 3 runs (8 to 15 atoms): 129 to 295 s each on 8 vCPUs (AMD EPYC).", "r²SCAN+rVV10 search for saddles and their ends in VASP, with the learned potential PET-MAD choosing the steps (147 atoms): 10,198 s on 32 vCPUs (AMD EPYC).", "search for the lowest product with the learned potential PET-MAD and D3(BJ) (147 atoms): 911 s on 16 vCPUs (AMD EPYC).", "rev-vdW-DF2 single point of a molecule in VASP, after a rough start in RPBE, 2 runs (8 to 15 atoms): 69 to 184 s each on 8 vCPUs (AMD EPYC, Intel Xeon).", "RPBE single point of a molecule in VASP, after a rough start in RPBE, 2 runs (8 to 15 atoms): 28 to 129 s each on 8 vCPUs (AMD EPYC).", "HSE06-D3(BJ) single point of a molecule in VASP, after a rough start in RPBE, 2 runs (8 to 15 atoms): 27 to 168 s each on 8 vCPUs (AMD EPYC).", "rev-vdW-DF2 single point in VASP, after a rough start in RPBE, 5 runs (132 to 147 atoms): 148 to 254 s each on 16 vCPUs (AMD EPYC, Intel Xeon).", "RPBE single point in VASP, after a rough start in RPBE, 5 runs (132 to 147 atoms): 107 to 164 s each on 16 vCPUs (AMD EPYC, Intel Xeon).", "HSE06-D3(BJ) single point in VASP, after a rough start in RPBE, 5 runs (132 to 147 atoms): 343 to 536 s each on 32 vCPUs (AMD EPYC).", "r²SCAN+rVV10 force constants by finite differences in VASP, 5 runs (132 to 147 atoms): 3,046 to 8,987 s each on 32 vCPUs (AMD EPYC, Intel Xeon).", "r²SCAN+rVV10 force constants by finite differences in VASP, 2 runs (8 to 15 atoms): 2,198 to 8,882 s each on 8 vCPUs (AMD EPYC, Intel Xeon)."]}